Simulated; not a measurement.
{"series": "Knocking Hf, kicked with any ligands of its own, off fluorinated monoclinic HfO₂(001), with 7.6 bridging F per nm², along the normal, after a modification (added HF)", "what_changes": "the coverage, and with it the site", "about": "These values are gathered from the members' own records, and the series may have further members that aren't given here. A pair of members is compared in the methods that have both. The methods disagree on it if two put it in opposite orders, each by more than any stated margin, and it's otherwise too close to tell if one is within that margin. Signs are counted likewise. A percentage is null where the mean size is within the margin. Agreement between methods doesn't show that they're right.", "quantities": [{"quantity": "the least kick that takes it off, in eV", "methods_and_checks": ["Molecular dynamics in r²SCAN in VASP, on few k-points, with each threshold found to within 3%. Where surfaces are compared, each has one site, chosen for its few bonds to the host, and beside a foreign atom if any is. It needn't be the easiest site. A group's atoms all get the same velocity, and the threshold for a recoil of just one of them could be quite different. A sample was searched again in other functionals. Three thresholds in r²SCAN were checked against electron-beam damage. A threshold's largest part is the energy to free an atom, which was checked by 24 elements' cohesive energies, without zero-point or spin–orbit terms. In r²SCAN those are a mean of 0.36 eV (6%) off, and the differences between elements 0.51 eV (25%), of which 94% have the right sign. The three thresholds meet the marks that were set beforehand, and those differences miss theirs, of 20%. Neither check has a surface of this sort, so it's unchecked."], "members": [{"member": "none: Hf from atom 88, with 6 bonds to F and O", "note": "HfF₂O leaves. Its own record lists doubts.", "r²SCAN": 16.9}, {"member": "1 in the cell, or 0.9 per nm²: HfF from atom 88, with 6 bonds to F and O", "note": "HfF₃(OH) leaves. Its own record lists doubts.", "r²SCAN": 13.8}]}, {"quantity": "the frozen removal energy, in eV", "methods_and_checks": ["In VASP, on few k-points. The energy to take the kicked atoms far away with every atom frozen, theirs and the slab's, as single points on the r²SCAN structure. The slab and the free atoms are each neutral, and each the lowest that a few starting spins led to. The other methods start from r²SCAN's electronic states, and only rVV10 has long-range dispersion. Nothing relaxes, so it's more than a desorption energy. It can't be measured."], "members": [{"member": "none: Hf from atom 88, with 6 bonds to F and O", "note": "Its own record lists doubts.", "r²SCAN": 25.41, "r²SCAN+rVV10": 25.73, "PBEsol": 25.34, "RPBE": 22.88, "HSE06": 25.63}, {"member": "1 in the cell, or 0.9 per nm²: HfF from atom 88, with 6 bonds to F and O", "note": "Its own record lists doubts.", "r²SCAN": 20.76, "r²SCAN+rVV10": 21.14, "PBEsol": 20.27, "RPBE": 18.06, "HSE06": 20.85}], "agreement": {"margin": 0.1, "all methods": {"on_each_member's_sign": {"agree": 2, "disagree": 0}, "on_each_pair's_order": {"agree": 1, "disagree": 0}}, "r²SCAN+rVV10 against r²SCAN": {"on_each_member's_sign": {"agree": 2, "disagree": 0}, "on_each_pair's_order": {"agree": 1, "disagree": 0}, "mean_difference": 0.35, "mean_absolute_difference_as_percent_of_the_mean_size": 1.5, "mean_absolute_difference_in_changes_between_members_as_percent_of_their_mean_size": 1.3}, "PBEsol against r²SCAN": {"on_each_member's_sign": {"agree": 2, "disagree": 0}, "on_each_pair's_order": {"agree": 1, "disagree": 0}, "mean_difference": -0.28, "mean_absolute_difference_as_percent_of_the_mean_size": 1.2, "mean_absolute_difference_in_changes_between_members_as_percent_of_their_mean_size": 9.0}, "RPBE against r²SCAN": {"on_each_member's_sign": {"agree": 2, "disagree": 0}, "on_each_pair's_order": {"agree": 1, "disagree": 0}, "mean_difference": -2.62, "mean_absolute_difference_as_percent_of_the_mean_size": 11.3, "mean_absolute_difference_in_changes_between_members_as_percent_of_their_mean_size": 3.7}, "HSE06 against r²SCAN": {"on_each_member's_sign": {"agree": 2, "disagree": 0}, "on_each_pair's_order": {"agree": 1, "disagree": 0}, "mean_difference": 0.155, "mean_absolute_difference_as_percent_of_the_mean_size": 0.7, "mean_absolute_difference_in_changes_between_members_as_percent_of_their_mean_size": 2.8}}}]}